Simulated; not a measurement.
{"formula": "Y3Au2Ge4", "space_group": "C2/m", "property": "optical response and colour of a metal", "method": {"name": "r²SCAN", "program": "dft", "known_error": "In our tests on 21 metals, its reflectance near 633 nm missed the measured one by 4 percentage points in the median, but by 19 to 28 in copper, TiN and AuAl₂, and in an earlier test by 38 in VN."}, "notes": ["The spectrum is that of independent particles, without local fields or spin–orbit coupling. The free electrons' damping isn't calculated, but taken as 0.1 eV. The transitions between bands are smeared by 0.1 eV, and their lifetimes, which would smooth peaks and dips, are left out.", "A reflectance is a flat surface's at normal incidence, and the colour is that of its mirror reflection in daylight. They and ε are means over polarisations. The film is free-standing and has that mean ε, and the sunlight is AM1.5G. The sphere is far smaller than the wavelength, and a value for a range is a mean over photon energy.", "r²SCAN puts the filled d bands of Au too high, so any transitions from them begin too low, in a true metal by some tenths of an eV.", "The lowest plasmon is taken as the first energy at which ε₁ rises through zero with an ε₂ under 2, or under 5 if that zero is sharp. The strongest peak of energy loss can lie far higher. Over 8 eV ε₁ often grazes zero, so the plasmon can be many eV wide, and another zero could have counted. Its energy hasn't been tested against measurement."], "structure": {"cell": {"a": 10.848, "b": 4.352, "c": 8.329, "beta": 102.44}, "sites": [["Y", "2a", 0, 0, 0], ["Y", "4i", 0.335, 0, 0.3307], ["Au", "4i", 0.3782, 0, 0.7087], ["Ge", "4i", 0.0439, 0, 0.3761], ["Ge", "4i", 0.2912, 0, 0.9605]], "relaxed_in": "r²SCAN", "starting_structure": "a calculated one from the Alexandria database"}, "values": {"unscreened_plasma_energy_of_free_electrons_eV": 3.18, "least_unscreened_plasma_energy_over_polarisations_eV": 2.72, "polarisation_of_plasmon_and_onset": "in the direction in which the crystal conducts best", "lowest_plasmon_eV": 14.66, "interband_onset_eV": null, "reflectance_percent": {"450 nm": 46, "550 nm": 47, "633 nm": 52, "650 nm": 52}, "permittivity_at_633_nm": {"ε1": 1.3, "ε2": 20}, "interband_ε2": {"0.5 eV": 44, "0.75 eV": 33, "1 eV": 29, "1.25 eV": 21, "1.5 eV": 21, "2 eV": 19, "3 eV": 14, "5 eV": 9.0}, "colour_CIELAB": {"L*": 75, "a*": 2, "b*": 2, "C*": 3}, "sunlight_absorbed_by_an_opaque_piece_percent": 48, "daylight_through_a_10_nm_film_percent": 27, "width_of_hyperbolic_range_eV": 0.0, "absorption_of_a_small_sphere_in_water_um2_per_um3": {"400 to 700 nm": 15, "700 to 1350 nm": 5.8}, "mean_interband_ε2_from_800_to_2500_nm": 28}, "ground_state": {"method": "r²SCAN", "program": "dft", "energy_above_hull_meV_per_atom": 23, "magnetic_order": "none"}, "notes_on_the_results": {"notes": ["The free electrons' plasma energy is 3.18 eV (3.8 along b, 3.0 at 5° from a and 2.7 nearly perpendicular to the ab plane). The plasmon is given for light polarised in the direction in which the crystal conducts best. That polarisation's ε₁ first rises through zero at 1.46 eV, but with an ε₂ of 23 that is too damped to count as a plasmon. The lowest zero that is sharp, or has little loss, is the plasmon at 14.66 eV.", "For light polarised in the direction in which the crystal conducts best, the ε₂ of the transitions between bands is already over 1 at 0.3 eV, the lowest energy that is looked at, so no onset is given. A clear window, in which it stays under 1 just above the plasmon, is looked for only where the plasmon lies under 5 eV.", "At 633 nm, by axis, ε is −1.3 + 18i along b, 0.85 + 29i at 37° from c and 4.4 + 14i at 49° from a. Depending on the polarisation, the reflectance runs from 43 to 59%, a contrast of 16 points.", "The absorption of a small sphere of it in water has no strong, clear peak between 0.5 and 5 eV, but rises to 54 μm² per μm³ by 5 eV. The sphere's plasmon needs ε₁ near −3.5 and a small ε₂.", "From 3.10 eV to 5.45 eV, ε₁ is negative for one polarisation and positive for another, and that is the widest of several such stretches. But to count as hyperbolic it has to be larger in size than ε₂ in both, and no such range is 0.05 eV wide. Within that stretch it comes nearest at 4.20 eV, where ε is −2.1 + 13i along b and 1.7 + 10i at 28° from a."]}, "run_times": {"this_property": ["r²SCAN single point with independent-particle optics (9 atoms, 300 k-points, 150-point k-mesh for the optics, 135 bands, k·p interpolation between the k-points): 96 s on 4 vCPUs (AMD EPYC)."]}}